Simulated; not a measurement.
{"formula": "Ca2FeNb2O8", "space_group": "C2/c", "property": "magnetic ordering temperature, exchange couplings and magnons", "method": {"name": "r²SCAN+U (U = 2.5 eV on Fe) fit to collinear orders' energies, with a classical Monte Carlo", "program": "The DFT code and UppASD 6.0.2", "known_error": "On oxides and fluorides with a U it was mostly too low, and came within a quarter of the measured ordering temperature for 7 of 9 in our first test but only 1 of 11 in a second, where it gave 0.1 to 2 times the measured one, and it was far too high for a ferromagnetic iodide."}, "notes": ["These values belong to the calculated collinear order, which may well not be the real one, and another order would have others.", "The couplings are from the energies of collinear orders, with the relaxed crystal held. 13 runs were made, in cells of up to 52 atoms. The k-meshes have 16 to 36 points.", "The model leaves out anisotropy, which can hold a collinear order against a small gain.", "The Curie–Weiss temperature is much rougher than an ordering temperature, and can have the wrong sign where couplings compete.", "A coupling's neighbours are the number of such pairs that an atom of its first site has, on average.", "With the same couplings, quantum spins S would have mean-field and Curie–Weiss temperatures (S + 1)/S times as large as these classical ones.", "With a U the couplings and magnons may still be too strong. Classical spins order too low, which can hide that in the temperature.", "The remaining notes are on the crystal's structure and ground state.", "In our tests on oxides, the gap in r²SCAN with a U missed measured ones by 0.5 eV on average, and was about as often too wide as too narrow.", "r²SCAN+U can choose the wrong magnetic order, or give one to a crystal that really has none."], "caution": "Some of these results are doubtful; see the notes after them.", "values": {"curie_temperature_K": null, "mean_field_temperature_K": null, "curie_weiss_temperature_K": 7.0, "model_keeps_the_order": false, "magnon_bandwidth_meV": null, "mean_spins_with_what_they_induce_μB": {"Fe": 4.0}, "chief_couplings": [{"pair": "Fe–Fe", "distance_Å": 3.26, "neighbours": 2, "J_meV": 0.98}, {"pair": "Fe–Fe", "distance_Å": 5.27, "neighbours": 2, "J_meV": -0.07}, {"pair": "Fe–Fe", "distance_Å": 5.42, "neighbours": 2, "J_meV": 0.02}, {"pair": "Fe–Fe", "distance_Å": 6.33, "neighbours": 2, "J_meV": -0.02}]}, "structure": {"cell": {"a": 18.822, "b": 6.332, "c": 5.418, "beta": 91.99}, "sites": [["Ca", "8f", 0.2084, 0.1817, 0.2434], ["Fe", "4e", 0, 0.1428, 0.25], ["Nb", "8f", 0.1121, 0.3489, 0.751], ["O", "8f", 0.057, 0.1509, 0.5763], ["O", "8f", 0.0712, 0.377, 0.083], ["O", "8f", 0.1839, 0.4419, 0.504], ["O", "8f", 0.184, 0.1501, 0.8394]], "relaxed_in": "r²SCAN+U (U = 2.5 eV on Fe)", "starting_structure": "a calculated one from the Materials Project"}, "ground_state": {"method": "r²SCAN+U", "program": "dft", "energy_above_hull_meV_per_atom": 89, "magnetic_order": "ferromagnetic", "kind_of_order_is_decided_in_this_method": false}, "notes_on_the_results": {"notes": ["They are fitted to E = −Σ J e·e over pairs of unit vectors, so a positive J favours parallel spins. There are 5 couplings, out to 9.8 Å, which take in those of longer bonds. Of the couplings, 1 is too small to tell from none, and taken as none. The fit misses the energies by 0.00 meV per spin, where those energies span 2.1 meV per spin. One of the orders lies 0.18 meV per spin below the calculated order.", "All of one atom's couplings add up to: Fe +1.81 meV.", "Cooled in UppASD, the model ends in a spiral or canted state, 0.18 meV per spin below this order. That gain is 16.8% of the cooled state's energy. In that state the Fe–Fe pairs at 5.27 Å that are parallel in this order have a mean cosine of −1.00, and the Fe–Fe pairs at 6.33 Å that are parallel in this order have a mean cosine of −1.00.", "In a classical Monte Carlo (UppASD) the cooled state orders at 2.1 K, against 8.4 K in mean field. Since that state isn't the collinear order that was calculated, neither of its temperatures is given as a value. In one direction its order has next to no stiffness, since its layers or chains are hardly coupled or since couplings cancel, and a lone layer or chain of such spins never quite orders. So the Monte Carlo's figure is only an estimate: the temperature at which the order spreads across the finite sample that was simulated, or across one of its layers. Whether and where the real crystal orders would depend on its anisotropy and on quantum fluctuations, which are left out.", "The remaining notes are on the crystal's structure and ground state.", "The lowest calculated mixture of competing phases rests on the fitted energy of Fe, with which that metal's compounds are usually off by 0.1 eV for each of its atoms, and seldom by over 0.3. Alloys and other metal-rich compounds of Fe are left out in r²SCAN+U, and one of them might lower the mixture.", "The magnetic order is undecided, since the lowest states are too close to rank with confidence.", "The gap depends on the order: in r²SCAN+U and on the same k-points, another state, with opposed spins and no net moment, has a gap that is 0.08 eV wider."]}, "run_times": {"this_property": ["r²SCAN+U single point, 13 runs (spin-polarised): from 13 s (26 atoms, 36 k-points) to 41 s (52 atoms, 18 k-points) on 16 vCPUs (AMD EPYC), summing to 6.1 min.", "UppASD, classical Heisenberg Monte Carlo temperature scan with the model's ground state (2 spins and 8 couplings per cell, supercells of some thousands of spins): 76 s on 16 vCPUs (AMD EPYC).", "Together these used 2.0 vCPU-hours."]}}